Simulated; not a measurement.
{"film": "amorphous Al–Sn–Zn oxide (Al:Sn:Zn = 1:2:4)", "defect": "one added H", "series": "Added H atoms in amorphous Al–Sn–Zn oxide (Al:Sn:Zn = 1:2:4), from site to site", "method": "Plane-wave PAW DFT in our DFT code, at the one k-point (¼, ¼, ¼) and at the film's own fixed lattice. r²SCAN found the structures, with the middle of a smooth cutoff at 330 eV in the searches and then at 540 eV. HSE06, DD-PBE0 and HISS are single points at those structures, at 510 eV. DD-PBE0 has 1/ε∞ = 0.287 of exact exchange, by the film's calculated ε∞, and HISS is a double range-separated hybrid. An even number of electrons was relaxed without spin, and then tested for a lower magnetic state in r²SCAN, but in the hybrids only at saddles with a narrow gap. \"HSE06, relaxed\" is no single point, but has each structure converged again in HSE06. At each charge DFT relaxed starting structures about the site, and for a full shell that stayed there a learned potential proposed more. The lowest form at the site was taken, which needn't be the lowest in the cell. Where hops were searched, it then settled, step by step, into any lower minimum that it reaches with its electrons kept, either over less than 0.2 eV or, if that minimum is no hop away, by a way no higher than its lowest hop. Values are for the settled form unless they say otherwise. H was searched throughout one sphere, of radius 3.5 Å about an O, so its forms lie at different places. At +1 it's a hydroxyl. At −1 it was searched as H⁻ on metal, and separately as a hydroxyl beside two electrons that metals trap within 4.2 Å of the H, and a level takes the lower of those in each method unless it says otherwise. That second search mostly began by drawing two metals together as the O between them made way, or by making room for a lone pair on any Sn, Sb or Ge. It had no learned potential, hops or settling, so how fast its form arises is unknown, and charge 0 wasn't started from it. A formation energy has the Fermi level at the conduction edge, counts O from ½O₂ and H from ½H₂ at rest, and has Kumagai and Oba's correction for a charge's images. A level (q/q′) is the Fermi level at which those charges tie. Levels are counted from the same method's conduction edge in the perfect cell, with its atoms at rest, so a negative one is in the gap and a positive one in the band. That edge is at Γ, from a 2×2×2 mesh. Electrons that spread over more than a quarter of the atoms are the band's, and give no value. Atoms' shares and charges, lengths and harmonic wavenumbers are r²SCAN's. A free energy adds the ideal gas and three modes for each atom that comes or goes, and no other change in the film's vibrations or edges. To see whether the glass itself had relaxed, each full shell's form was undone, with any missing O put back in the best of up to 25 holes. A form one hop away wasn't, and may include such a gain. It's the end of one of the lowest few hops, and others may end lower. A metal counts as bonded to O and to H within 2.35 and 2.2 Å for Al, 2.6 and 2.35 Å for Sn and 2.5 and 2.25 Å for Zn. A bond to O is broken or made if it passes that by 0.15 Å on both sides. Coordinates are in Å from the O, the vacant site, the H or the middle of two H.", "film's_making": "The film is modelled by 6 cubic and periodic cells of 165 atoms, with no surface and no hydrogen of their own. They're fully oxidised (Al at +3, Sn at +4, Zn at +2), so no cation dopes them, and they have no carriers. A learned potential cooled each from a melt, at 30 K/ps from 1,900 to 700 K, at no pressure. Its cations began mixed at random, and cells so small can't show whether they would separate. r²SCAN relaxed the cells to zero pressure, though a cube keeps a shear stress, mostly of 1 to 2 GPa, and aged them: it put a vacancy (neutral, and +2) or a proton at each O, or a hydride beside each metal atom, relaxed, undid that and relaxed again, and kept forms that were over 0.04 eV lower with no O–O or metal–metal bond. A wider search can still find lower ones. A sputtered or ALD film isn't made so, and its structure may differ.", "known_errors": "A random sample of defects was repeated, across some tens of amorphous oxides of In or Sn with various other cations. At the same structures, 34 r²SCAN levels differed in VASP by 0.03 eV, and 70 formation energies by 0.05 (root mean squares; 2 and 4% of the gap). From each method's conduction edge, 136 levels lay on average 0.53 eV higher in r²SCAN than in the RPA with G₀W₀'s edge, and 0.38 higher in HSE06 (20 and 14% of G₀W₀'s gap). DD-PBE0's and HISS's differed from the RPA's by 2 and 4% of it (root mean squares), though their gaps are 19 and 23% wider. None of those was a one-electron level, or that of a hydroxyl's own search. At 16 sites in ten oxides with other cations than In, Ga and Zn, about 50% more starts were added to r²SCAN's search for a hydroxyl at −1. Fourteen kept their energy within 0.05 eV. One came out 0.09 eV higher, and one 0.74 lower, which lowers its level by about a third of r²SCAN's gap. The following tests are of the same methods in amorphous In–Ga–Zn oxides. At 34 sites r²SCAN's search was repeated with twice the effort and another seed. Of their 60 forms, 49 kept their energy within 0.05 eV. Seven came out lower, by up to 0.4 eV (about 30% of r²SCAN's gap), and four higher, by up to 0.75. Forms in five compositions were relaxed again in cells eight times as large, in r²SCAN at the lower cutoff and with no new search. Some bare vacancies then gave their electrons to the band, and fell by 0.4 to 1.5 eV (30% of r²SCAN's gap or more), so the small cell can hold forms that a film wouldn't. They were all three neutral ones whose filled level lay within 0.3 eV of the conduction edge, three of 13 from there to 0.7, and seven of nine at +1 within 0.6, but none of 13 deeper forms. With electrons kept at the defect, 39 levels moved by 0.05 eV (root mean square; 4% of that gap), and 81 formation energies by 0.06, but 20 others, in which more than five atoms move over 0.5 Å, by 0.18 (15%). Those tests were made before the hydroxyl was searched at −1. With about twice the starts its energy stayed within 0.05 eV at 17 of 24 sites, fell at six, by up to 0.3 eV (about 25% of r²SCAN's gap), and rose at one, by 0.4. A site then also starts from the whole cell's other minima, which lowered about one in eight, by a median of 0.3 eV and up to 1.2. Others may be missed by as much. In cells eight times as large, 20 forms with two electrons trapped beside one H were relaxed again too. Five of the nine whose filled level lay over r²SCAN's conduction edge or within 0.3 eV of it gave them to the band, but none of 11 deeper ones. With their electrons kept, their levels moved by 0.05 eV (root mean square; 3% of r²SCAN's gap). With the hydroxyl, 13 r²SCAN levels differed in VASP by 0.02 eV (2% of the gap), and 11 lay on average 0.57 eV over the RPA's, HSE06's 0.36 over, DD-PBE0's 0.04 under and HISS's 0.06 over (19, 12, 1 and 2% of G₀W₀'s gap). The correction for images puts its whole charge at the H, which by a model of two point charges lowers its level by about 0.02 eV.", "lab_check": "Nothing that this method gives for defects in this film has been checked against measurements. Against six measured amorphous oxides with Sn or Mg, HSE06's gaps were on average 31% too narrow, and HISS's and DD-PBE0's 12 and 15% off (root mean squares). What follows is of the same method in oxides of In, Ga and Zn alone. We found no measured thermodynamic level or formation energy of this defect in an amorphous film, so those and their trends with composition are unchecked. r²SCAN and HSE06 make H a shallow donor in crystalline ZnO, In₂O₃ and β-Ga₂O₃, as H or muonium is observed to be, while DD-PBE0 and HISS put its (+1/−1) level 0.3 eV under β-Ga₂O₃'s conduction edge. In dense amorphous InGaZnO₄ each method makes the lowest H⁺ stabler than the lowest H⁻ up to the conduction edge, in all eight cells, and in HSE06 no neutral atom was stable at any of 58 sites, as measured carriers and muons imply. A hydroxyl beside two trapped electrons, which was searched after that check, is stabler than the cell's lowest H⁺ at the edge in one of them in DD-PBE0 and HISS, and in none in r²SCAN or HSE06. With no bar set, H⁻'s filled level there (at the 50 or so sites where it stood out from the valence band) was on average 27% shallower in HSE06 than a measured state that grows with H but may be OH's, and 3 to 6% deeper in HISS and DD-PBE0. Five of hydrogen's harmonic wavenumbers in crystalline ZnO and In₂O₃ were 5.3% from measured ones in r²SCAN (root mean square, with the stretches' anharmonicity taken out), which just misses our bar of 5%. HSE06's gap of amorphous InGaZnO₄ is 21% under measured ones, and DD-PBE0's and HISS's are 8 to 9% over.", "cell": {"atoms": "Al10 Sn20 Zn40 O95", "side_Å": 12.65, "film's_density_g/cm³": 5.56}, "site": "cell 3, site 76, an O that was chosen at random, apart from its cell's others", "cell's_gap_eV": {"r²SCAN": 1.55, "HSE06": 2.68, "DD-PBE0": 3.75, "HISS": 3.61, "HSE06, relaxed": 2.75}, "calculated_static_permittivity_in_the_correction": 12.4, "charges": [{"charge": "+1", "starting_structures": "63, of which 13 went to another place or bonding", "hydrogen_is": "a hydroxyl", "hydrogen": [{"nearest_O_Å": 1.012, "next_O_Å": 1.61, "between_those_O_Å": 2.58, "nearest_O's_metals": "Zn at 2.02 Å (4 O), Sn at 2.17 Å (6 O), Sn at 2.28 Å (6 O)", "Bader_charge_e": 0.63}], "from_the_chosen_site_Å": 2.66, "film's_change": {"furthest_move": "O by 0.30 Å"}, "atoms_within_3.5_Å_xyz": "H 0.00 0.00 0.00; O 0.17 -0.52 -0.85; O -0.69 0.48 1.37; Zn -0.77 -2.26 -0.41; O 0.35 2.08 -1.48; Sn 2.44 -0.56 -0.68; Sn -2.51 0.28 0.63; Sn -0.70 0.66 -2.46; O 2.42 0.60 0.99; O 1.87 -2.04 0.62; O -2.25 1.23 -1.22; Al 0.10 1.43 2.63; O -2.78 -1.55 -0.26; Zn -1.13 3.04 -0.79", "H's_wavenumbers_cm⁻¹": [2832, 1275, 1069], "formation_energy_eV": {"r²SCAN": -0.29, "HSE06": -0.11, "DD-PBE0": 0.33, "HISS": 0.24, "HSE06, relaxed": -0.06}, "of_which_the_images'_correction_in_r²SCAN_eV": 0.12}, {"charge": "0", "searched_without": "any start from the hydroxyl beside trapped electrons, which with one electron may be a form too, and the lowest", "starting_structures": "2, of which 1 trapped their charge elsewhere in the film and 1 gave electrons to the conduction band", "no_form": "r²SCAN found none here, and the hybrids weren't tried."}, {"charge": "−1", "searched_as": "H⁻ on metal", "starting_structures": "45, of which 14 went to another place or bonding, 5 gave electrons to the conduction band and 1 trapped their charge elsewhere in the film", "hydrogen_is": "H on metal", "hydrogen": [{"nearest_O_Å": 2.566, "its_metals": "Zn at 1.80 Å (3 O), Sn at 1.83 Å (5 O)", "Bader_charge_e": -0.41}], "from_the_chosen_site_Å": 3.7, "film's_change": {"furthest_move": "O by 1.33 Å", "move_over_0.5_Å": "7 O, 3 Zn and 1 Sn", "bonds_broken": "1 Sn–O and 3 Zn–O", "bonds_made": "2 Sn–O and 5 Zn–O"}, "atoms_within_3.5_Å_xyz": "H 0.00 0.00 0.00; Zn -0.69 -0.98 1.35; Sn 1.73 0.44 0.36; O 0.81 -0.11 2.43; O 1.94 0.03 -1.68; O 0.99 2.25 1.30; O -1.01 2.55 -0.69; O 0.00 -2.75 0.83; O -0.31 -1.72 -2.29; O -2.28 -0.05 1.88; Zn -0.94 0.00 -2.85; O 2.59 -1.31 0.90; Al -0.10 3.39 0.49", "H's_wavenumbers_cm⁻¹": [1428, 1125, 699], "formation_energy_eV": {"r²SCAN": 0.89, "HSE06": 0.75, "DD-PBE0": 0.26, "HISS": 0.26, "HSE06, relaxed": 0.67}, "of_which_the_images'_correction_in_r²SCAN_eV": 0.09, "a_lower_form_one_hop_away": {"hop": "from H on metal to a hydroxyl", "barrier_in_r²SCAN_eV": 0.56, "formation_energy_eV": {"r²SCAN": 0.43, "HSE06": 0.2, "DD-PBE0": -0.24, "HISS": -0.1, "HSE06, relaxed": 0.17}}}, {"charge": "−1", "searched_as": "a hydroxyl beside two trapped electrons", "starting_structures": "129, of which 35 gave electrons to the conduction band, 6 trapped their charge elsewhere in the film and 16 went to another place or bonding. The structure given was relaxed from a minimum of another search in this cell", "hydrogen_is": "a hydroxyl", "hydrogen": [{"nearest_O_Å": 0.989, "next_O_Å": 1.72, "between_those_O_Å": 2.69, "nearest_O's_metals": "Zn at 1.99 Å (4 O), Sn at 2.09 Å (6 O)", "Bader_charge_e": 0.61}], "trapped_electrons": {"of_the_highest_filled_level": "Sn with 4 O has 23% (and gains 0.97 e), Zn with 3 O has 8% (and gains 0.17 e)", "closest_of_those_metals": "Sn–Zn at 2.85 Å, against 3.38 in the perfect film"}, "from_the_chosen_site_Å": 3.31, "film's_change": {"furthest_move": "O by 2.18 Å", "move_over_0.5_Å": "3 O, 2 Zn and 1 Sn", "bonds_broken": "2 Sn–O and 3 Zn–O", "bonds_made": "1 Al–O, 1 Sn–O and 3 Zn–O"}, "atoms_within_3.5_Å_xyz": "H 0.00 0.00 0.00; O 0.92 0.22 -0.28; O -1.54 -0.72 0.29; Zn -1.91 0.32 -1.30; Zn 1.40 -1.38 -1.36; O 1.03 -2.43 0.26; Sn 1.20 1.91 -1.47; O -0.87 1.88 -1.74; Sn 0.91 0.88 2.47; Zn -1.66 -0.32 2.20; Sn -1.04 -2.72 0.41; Zn 2.76 -1.27 1.05; O 1.74 -0.98 2.63; O 1.32 3.11 0.15; O 1.40 0.59 -3.07", "H's_wavenumbers_cm⁻¹": [3213, 1053, 995], "trapped_electrons'_Kohn–Sham_level_eV": {"r²SCAN": -1.04, "HSE06": -1.8, "DD-PBE0": -2.78, "HISS": -2.44, "HSE06, relaxed": -1.83}, "formation_energy_eV": {"r²SCAN": 0.02, "HSE06": -0.24, "DD-PBE0": -0.67, "HISS": -0.57, "HSE06, relaxed": -0.28}, "of_which_the_images'_correction_in_r²SCAN_eV": 0.06, "relaxed_at_+1,_in_r²SCAN_at_the_lower_cutoff": {"over_the_form_given_at_+1_eV": 0.13, "film's_furthest_atom_from_its_first_place_Å": 2.15}}], "level_(+1/−1)_from_the_conduction_edge_eV": {"r²SCAN": 0.15, "HSE06": -0.06, "DD-PBE0": -0.5, "HISS": -0.41, "HSE06, relaxed": -0.11}, "that_level_with_each_form_at_−1_eV": {"searched as H⁻ on metal": {"r²SCAN": 0.59, "HSE06": 0.43, "DD-PBE0": -0.03, "HISS": 0.01, "HSE06, relaxed": 0.37}, "searched as a hydroxyl beside two trapped electrons": {"r²SCAN": 0.15, "HSE06": -0.06, "DD-PBE0": -0.5, "HISS": -0.41, "HSE06, relaxed": -0.11}}, "that_level_with_the_lower_forms_one_hop_away_eV": {"r²SCAN": 0.15, "HSE06": -0.06, "DD-PBE0": -0.5, "HISS": -0.41, "HSE06, relaxed": -0.11}, "stable_charge_at_the_conduction_edge,_before_any_hop": {"r²SCAN": "+1", "HSE06": "−1", "DD-PBE0": "−1", "HISS": "−1", "HSE06, relaxed": "−1"}, "those_methods_agree_on_it": false, "notes": ["In the first form at −1, it settled outside the places or the bonding that were searched, and the values are for where it went.", "In the first form at −1, the film doesn't go back once the defect is undone, but in r²SCAN stays 0.33 eV over where it began.", "In the second form at −1, the film doesn't go back once the defect is undone, but in r²SCAN stays 1.38 eV over where it began."], "note_on_the_runs": "A run of rough relaxations has up to four, with the time of all and the steps of the longest.", "run_times": ["rough r²SCAN relaxations of a search, in our DFT code, 71 runs (165 to 166 atoms): 75 to 1,369 s each on 4 vCPUs (AMD EPYC, AMD EPYC 9755, Intel Xeon).", "relaxations with a learned potential, and not DFT, 2 runs (166 atoms): 5 to 7 s each on one shared H100.", "r²SCAN relaxation and single point, in our DFT code, 6 runs (165 to 166 atoms): 151 to 417 s each on 8 vCPUs (AMD EPYC, AMD EPYC 9755, Intel Xeon).", "single points in HSE06, DD-PBE0, HISS, with the search for lower states, in our DFT code, 4 runs (165 to 166 atoms): 38 to 70 s each on one H100.", "HSE06 relaxation and single point, in our DFT code, 4 runs (165 to 166 atoms): 21 to 38 s each on one H100.", "r²SCAN force constants by finite differences, in our DFT code, 3 runs (166 atoms): 251 to 499 s each on 8 vCPUs (AMD EPYC, AMD EPYC 9755, Intel Xeon 6975P-C).", "the molecule H₂ in each method, in our DFT code (2 atoms): 43 s on one H200.", "single points in r²SCAN, HSE06, DD-PBE0, HISS, with the search for lower states, in our DFT code (165 atoms): 117 s on one H100.", "single points in HSE06, with the search for lower states, in our DFT code (165 atoms): 35 s on one H100."]}